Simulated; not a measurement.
{"material": "AlN with Li on 12.5% of the cation sites and Hf on 25% of the cation sites, stress-free", "series": ["AlN with 6 Li on cation sites and 12 X on cation sites, in a cell of 48 formula units, stress-free: the element X changes", "AlN with n Li on cation sites and 2n Hf on cation sites, in a cell of 48 formula units, stress-free: the number n changes"], "method": "Plane-wave PAW DFT in our DFT code, with static nuclei, in a neutral periodic cell of 48 formula units, Al30Hf12Li6N48. Structures were searched with the learned potential PET-MAD, which also proposed the steps, and relaxed on r²SCAN+rVV10's forces at the k-point (¼, ¼, ¼). Values in r²SCAN, PBEsol and LDA are each relaxed again in that functional, on its own lattice, and HSE06's are single points on the r²SCAN+rVV10 structures. Energies, gaps and charges are taken on four k-points that include Γ, after a search for lower electronic states, which also tries spin in the main method, and in the others if the gap is narrow. A gap is between the last filled and the first empty level there, a defect's included. The smooth cutoff is centred at 570 eV, or 510 eV in HSE06. The cell's size and c/a are free, and it keeps its hexagonal or cubic shape. The cations are in one fixed quasi-random arrangement. Coordinations are Hoppe's effective ones, with their weighted bond lengths. The layered structure is the wurtzite's own cell, relaxed with each column's mean buckling held at zero, so it needn't be a minimum. Rock salt and zinc blende have a quasi-random arrangement of their own. Two cells' levels are lined up by the mean electrostatic potential at their N atoms. There is no vibrational, surface or interface energy.", "known_errors": ["The checks against measurements give mean differences, for r²SCAN+rVV10 unless another method is named. Our marks were set beforehand. A value's is in brackets, and changes between compositions or stresses have to be within 50% of their size, with 80% going the right way.", "The lattice constant a, against AlScN and GaScN films: 0.8% off on 13 values (mark 1%); the changes are 31% off; 9 of 9 go the right way. This met our marks.", "The ratio c/a, against AlScN, AlBN, GaScN and ZnMgO films: 0.9% off on 20 values (mark 1.5%); the changes are 33% off; 12 of 12 go the right way. This met our marks.", "The HSE06 gap, against AlScN, AlBN, AlYN and ZnMgO films: 12% off on 13 values (mark 10%); the changes are 39% off; 7 of 8 go the right way. This missed our marks.", "The dopant's share past which rock salt is lower than wurtzite, against where it first appears in films: 33% off on 4 values (mark 25%). This missed our marks. It's 49% against 35 to 40% in AlScN, 37% against 58% in ZnMgO, and 19% against 30% in AlCrN.", "Other dopants weren't checked, nor the effects of vacancies or strain.", "VASP's r²SCAN+rVV10 differs by 1% on 7 energies (of 339 meV per formula unit on average).", "In undoped crystals, on 33 energies (of 350 meV per formula unit on average), the differences from the RPA are 3% for r²SCAN+rVV10, 5% for r²SCAN, 9% for PBEsol, 6% for LDA and 4% for HSE06.", "A doped cell's stress-free phases are searched twice, the second time harder. So a lower form may remain.", "Another quasi-random arrangement of the dopants changed 36 energies between phases by 5% on average, and 27 meV per formula unit at most."], "energy_over_the_wurtzite_phase_meV_per_formula_unit": {"layered hexagonal (held flat)": {"r²SCAN+rVV10": 32.7, "r²SCAN": 41.1, "PBEsol": 8.1, "LDA": 3.1, "HSE06": 30.3, "methods_agree_on_the_sign": "yes"}, "rock salt": {"r²SCAN+rVV10": 67.5, "r²SCAN": 110.1, "PBEsol": 4.5, "LDA": -10.0, "HSE06": 74.3, "methods_agree_on_the_sign": "no"}, "zinc blende": {"r²SCAN+rVV10": 150.9, "r²SCAN": 148.2, "PBEsol": 146.7, "LDA": 153.7, "HSE06": 157.6, "methods_agree_on_the_sign": "yes"}}, "lowest_of_these": {"r²SCAN+rVV10": "wurtzite", "r²SCAN": "wurtzite", "PBEsol": "wurtzite", "LDA": "rock salt", "HSE06": "wurtzite"}, "changes": {"from": "AlN, stress-free", "the layered hexagonal (held flat) phase's energy over the wurtzite phase's, in meV per formula unit": {"r²SCAN+rVV10": -184.7, "r²SCAN": -186.3, "PBEsol": -176.6, "LDA": -178.1, "HSE06": -185.6, "methods_agree_on_the_sign": "yes"}, "the rock salt phase's energy over the wurtzite phase's, in meV per formula unit": {"r²SCAN+rVV10": -233.4, "r²SCAN": -232.1, "PBEsol": -204.2, "LDA": -204.0, "HSE06": -216.1, "methods_agree_on_the_sign": "yes"}, "the zinc blende phase's energy over the wurtzite phase's, in meV per formula unit": {"r²SCAN+rVV10": 103.0, "r²SCAN": 99.9, "PBEsol": 102.2, "LDA": 108.6, "HSE06": 105.3, "methods_agree_on_the_sign": "yes"}, "the wurtzite phase's gap, in eV": {"r²SCAN+rVV10": -2.84, "r²SCAN": -2.82, "PBEsol": -2.43, "LDA": -2.77, "HSE06": -2.88, "methods_agree_on_the_sign": "yes"}, "the wurtzite phase's last filled and first empty levels, in eV": {"HSE06": [1.26, -1.62]}}, "phases": {"wurtzite": {"search": "PET-MAD relaxed 51 starts, of which 51 kept this phase, and r²SCAN+rVV10 refined 2.", "r²SCAN+rVV10": {"a_A": 3.29, "c_A": 4.883, "c_over_a": 1.484, "mean_u": 0.4051, "least_and_most_buckling_of_a_column_A": [0.14, 0.58], "volume_per_cation_site_A3": 22.9, "by_element": {"Al": {"coordination": 3.9, "bond_A": 1.903, "bader_charge_e": 2.5}, "Li": {"coordination": 3.8, "bond_A": 2.08, "bader_charge_e": 0.88}, "Hf": {"coordination": 4.1, "bond_A": 2.047, "bader_charge_e": 2.32}, "N": {"coordination": 3.8, "bond_A": 1.946, "bader_charge_e": -2.25}}}, "r²SCAN": {"a_A": 3.293, "c_A": 4.91}, "PBEsol": {"a_A": 3.306, "c_A": 4.84}, "LDA": {"a_A": 3.282, "c_A": 4.782}, "gap_eV": {"r²SCAN+rVV10": 2.05, "r²SCAN": 2.08, "PBEsol": 1.68, "LDA": 1.65, "HSE06": 2.75}}, "layered hexagonal (held flat)": {"r²SCAN+rVV10": {"a_A": 3.444, "c_A": 4.273, "c_over_a": 1.241, "mean_u": 0.5, "least_and_most_buckling_of_a_column_A": [0.0, 0.0], "volume_per_cation_site_A3": 21.94, "by_element": {"Al": {"coordination": 4.4, "bond_A": 1.963, "bader_charge_e": 2.51}, "Li": {"coordination": 4.7, "bond_A": 2.135, "bader_charge_e": 0.88}, "Hf": {"coordination": 4.8, "bond_A": 2.081, "bader_charge_e": 2.34}, "N": {"coordination": 4.5, "bond_A": 2.008, "bader_charge_e": -2.27}}}, "r²SCAN": {"a_A": 3.45, "c_A": 4.279}, "PBEsol": {"a_A": 3.452, "c_A": 4.265}, "LDA": {"a_A": 3.425, "c_A": 4.226}, "gap_eV": {"r²SCAN+rVV10": 1.9, "r²SCAN": 1.95, "PBEsol": 1.5, "LDA": 1.42, "HSE06": 2.65}, "last_filled_and_first_empty_levels'_shifts_from_the_wurtzite_phase_eV": {"HSE06": [0.17, 0.07]}}, "rock salt": {"search": "PET-MAD relaxed 51 starts, of which 51 kept this phase, and r²SCAN+rVV10 refined 2.", "r²SCAN+rVV10": {"a_A": 4.234, "volume_per_cation_site_A3": 18.97, "by_element": {"Al": {"coordination": 5.4, "bond_A": 2.045, "bader_charge_e": 2.52}, "Li": {"coordination": 5.5, "bond_A": 2.179, "bader_charge_e": 0.88}, "Hf": {"coordination": 5.7, "bond_A": 2.141, "bader_charge_e": 2.39}, "N": {"coordination": 5.5, "bond_A": 2.086, "bader_charge_e": -2.29}}}, "r²SCAN": {"a_A": 4.241}, "PBEsol": {"a_A": 4.235}, "LDA": {"a_A": 4.2}, "gap_eV": {"r²SCAN+rVV10": 1.32, "r²SCAN": 1.37, "PBEsol": 0.89, "LDA": 0.84, "HSE06": 2.01}, "last_filled_and_first_empty_levels'_shifts_from_the_wurtzite_phase_eV": {"HSE06": [-0.02, -0.77]}}, "zinc blende": {"search": "PET-MAD relaxed 51 starts, of which 50 kept this phase, and r²SCAN+rVV10 refined 2.", "r²SCAN+rVV10": {"a_A": 4.535, "volume_per_cation_site_A3": 23.32, "by_element": {"Al": {"coordination": 3.8, "bond_A": 1.898, "bader_charge_e": 2.48}, "Li": {"coordination": 3.6, "bond_A": 2.068, "bader_charge_e": 0.87}, "Hf": {"coordination": 3.9, "bond_A": 2.039, "bader_charge_e": 2.29}, "N": {"coordination": 3.8, "bond_A": 1.946, "bader_charge_e": -2.23}}}, "r²SCAN": {"a_A": 4.543}, "PBEsol": {"a_A": 4.54}, "LDA": {"a_A": 4.501}, "gap_eV": {"r²SCAN+rVV10": 1.05, "r²SCAN": 1.08, "PBEsol": 0.74, "LDA": 0.73, "HSE06": 1.67}, "last_filled_and_first_empty_levels'_shifts_from_the_wurtzite_phase_eV": {"HSE06": [0.43, -0.65]}}}, "r²SCAN+rVV10_structure_of_the_wurtzite_phase": {"cell_A": [[9.871, 0.0, 0.0], [0.0, 11.399, 0.0], [0.0, 0.0, 9.767]], "fractional_positions": {"Al": "0.9995 0.0108 0.0151; 0.1639 0.2418 0.9961; 0.9963 0.0060 0.5006; 0.1515 0.2484 0.5124; 0.9977 0.1668 0.7475; 0.1666 0.4083 0.7512; 0.0046 0.6788 0.2677; 0.1528 0.9150 0.2558; 0.9920 0.4997 0.5140; 0.0004 0.6721 0.7350; 0.1572 0.9183 0.7474; 0.3309 0.1671 0.2562; 0.5074 0.4081 0.2635; 0.5059 0.2464 0.5088; 0.3407 0.5028 0.0207; 0.5027 0.7396 0.0320; 0.5050 0.9245 0.2526; 0.5032 0.9046 0.7461; 0.8354 0.2457 0.0046; 0.6715 0.1635 0.2623; 0.6746 0.0025 0.5105; 0.8379 0.2450 0.5075; 0.6735 0.1656 0.7438; 0.8280 0.4100 0.7476; 0.6580 0.5027 0.0037; 0.8399 0.9174 0.2629; 0.6783 0.5026 0.5057; 0.8358 0.7455 0.5022; 0.6687 0.6730 0.7459; 0.8421 0.9166 0.7411", "Li": "0.9984 0.1586 0.2592; 0.1637 0.7530 0.5136; 0.3275 0.1713 0.7449; 0.3262 0.6821 0.2439; 0.3348 0.6749 0.7191; 0.6726 0.6650 0.2535", "Hf": "0.1584 0.4048 0.2353; 0.9950 0.4934 0.9731; 0.1740 0.7494 0.9763; 0.3339 0.0012 0.9892; 0.5015 0.2543 0.9978; 0.3287 0.0060 0.5065; 0.4981 0.4220 0.7342; 0.3247 0.5005 0.4773; 0.5108 0.7489 0.4662; 0.6723 0.9975 0.9913; 0.8264 0.4168 0.2499; 0.8312 0.7509 0.0080", "N": "0.9943 0.9922 0.2005; 0.1763 0.2371 0.1872; 0.9950 0.1668 0.4651; 0.1386 0.4092 0.4450; 0.9982 0.0035 0.6971; 0.1497 0.2547 0.7032; 0.9960 0.1701 0.9469; 0.1808 0.4108 0.9591; 0.9929 0.5146 0.1833; 0.1473 0.7608 0.1891; 0.9900 0.6553 0.4597; 0.1559 0.9301 0.4476; 0.9967 0.4959 0.7169; 0.1548 0.7584 0.7394; 0.9924 0.6631 0.9361; 0.1539 0.9337 0.9465; 0.3361 0.0036 0.2064; 0.5037 0.2430 0.2101; 0.3307 0.1857 0.4531; 0.5181 0.4118 0.4620; 0.3350 0.9850 0.7145; 0.5164 0.2481 0.7028; 0.3303 0.1730 0.9507; 0.4957 0.4277 0.9474; 0.3427 0.4772 0.2183; 0.5105 0.7681 0.2193; 0.3330 0.6679 0.4557; 0.5125 0.9369 0.4467; 0.3155 0.4870 0.6860; 0.5228 0.7561 0.6830; 0.3487 0.6578 0.9794; 0.5050 0.8988 0.9455; 0.6720 0.0042 0.2010; 0.8178 0.2480 0.1938; 0.6708 0.1654 0.4566; 0.8330 0.4109 0.4622; 0.6707 0.9998 0.7090; 0.8315 0.2493 0.7018; 0.6758 0.1698 0.9399; 0.8133 0.4074 0.9477; 0.6521 0.4882 0.1922; 0.8452 0.7576 0.2093; 0.6850 0.6551 0.4556; 0.8314 0.9162 0.4580; 0.6809 0.5074 0.7001; 0.8350 0.7526 0.7029; 0.6587 0.6608 0.9487; 0.8491 0.9225 0.9395"}}, "run_times": ["one phase's search with PET-MAD, and its r²SCAN+rVV10 relaxations in our DFT code, 6 runs (96 atoms): 181 to 264 s each on 8 vCPUs (AMD EPYC, AMD EPYC 9755).", "one route's r²SCAN+rVV10 relaxations and elastic bands in our DFT code, with starts and steps from PET-MAD (96 atoms): 777 s on 8 vCPUs (AMD EPYC 9755).", "r²SCAN+rVV10 single points in our DFT code, with a search for lower electronic states and Bader charges (96 atoms): 852 s on 8 vCPUs (AMD EPYC 9755).", "the phases, bands and saddle relaxed again in r²SCAN, in our DFT code, with steps from PET-MAD (96 atoms): 723 s on 8 vCPUs (AMD EPYC 9755).", "r²SCAN single points in our DFT code, with a search for lower electronic states (96 atoms): 494 s on 8 vCPUs (AMD EPYC 9755).", "the phases, bands and saddle relaxed again in PBEsol, in our DFT code, with steps from PET-MAD (96 atoms): 607 s on 8 vCPUs (AMD EPYC 9755).", "PBEsol single points in our DFT code, with a search for lower electronic states (96 atoms): 132 s on 8 vCPUs (AMD EPYC 9755).", "the phases, bands and saddle relaxed again in LDA, in our DFT code, with steps from PET-MAD (96 atoms): 743 s on 8 vCPUs (AMD EPYC 9755).", "LDA single points in our DFT code, with a search for lower electronic states (96 atoms): 130 s on 8 vCPUs (AMD EPYC 9755).", "HSE06 single points in our DFT code, with a search for lower electronic states (96 atoms): 76 s on one H100."]}